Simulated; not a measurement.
{"formula": "Pb2(VO)3(SeO3)5", "space_group": "Pnma", "property": "magnetic order and moments", "units": {"net spin moment": "μB per formula unit", "spin moment of V": "μB"}, "notes": ["An atom's calculated moment is the spin within a sphere whose radius is about 0.4 of its shortest bond. That isn't what is measured: in an ionic crystal it leaves out part of the ion's spin, a tenth in one test. So no difference from a measured moment is worked out.", "A ground state's magnetic order is among collinear orders.", "A ground state's net spin moment is of the spins alone.", "A ground state's spin moment of V is of the spin within an atomic sphere.", "A hybrid's magnetic order is among a few collinear orders from r²SCAN's search.", "The starting structure is a measured one from the Crystallography Open Database, with 112 atoms in the primitive cell.", "The ground states with a U are in r²SCAN+U (U = 1 eV on V) and PBE+U (U = 2.4 eV on V).", "Each ground state has the lowest of a few collinear magnetic orders, which needn't be the real crystal's.", "A method without structure_from relaxed the crystal itself. Its time sums all of its runs on this crystal, with any search of magnetic orders. A method with structure_from starts from that ground state, whose runs its time leaves out, and so does one with relaxed_again_from, which then relaxes the crystal by its own method. Runs on elements and free atoms, which many crystals share, are mostly left out too. Machines differ, so like runs' times can differ severalfold. K-points are counted before symmetry."], "calculated": {"the local density approximation": [{"method": "LDA", "program": "our DFT code", "qualified_as": {"net spin moment": "in its own antiferromagnetic order"}, "values": {"magnetic order": "antiferromagnetic", "net spin moment": 0.0, "spin moment of V": 0.61}, "vCPU_hours": 42, "longest_run": "Our DFT code, LDA single point with band energies (112 atoms, 36 k-points, bands at 80 k-points, spin-polarised): 33 min on 16 vCPUs (Intel Xeon)"}], "GGAs": [{"method": "BLYP", "program": "our DFT code", "qualified_as": {"net spin moment": "in its own antiferromagnetic order"}, "caution": "Some of these results are doubtful; see the notes after them.", "values": {"magnetic order": "antiferromagnetic", "net spin moment": 0.0, "spin moment of V": 0.67}, "vCPU_hours": 37, "longest_run": "Our DFT code, BLYP single point with band energies (112 atoms, 24 k-points, bands at 40 k-points, spin-polarised): 22 min on 16 vCPUs (Intel Xeon)", "notes_on_the_results": {"notes": ["Its relaxation moved far from the starting structure, so its bonding may differ from the real crystal's."]}}, {"method": "PBE", "program": "our DFT code", "qualified_as": {"net spin moment": "in its own antiferromagnetic order"}, "values": {"magnetic order": "antiferromagnetic", "net spin moment": 0.0, "spin moment of V": 0.66}, "vCPU_hours": 29, "longest_run": "Our DFT code, PBE single point with band energies (112 atoms, 24 k-points, bands at 20 k-points, spin-polarised): 15 min on 16 vCPUs (Intel Xeon)"}, {"method": "PBEsol", "program": "our DFT code", "qualified_as": {"net spin moment": "in its own antiferromagnetic order"}, "values": {"magnetic order": "antiferromagnetic", "net spin moment": 0.0, "spin moment of V": 0.63}, "vCPU_hours": 37, "longest_run": "Our DFT code, PBEsol single point with band energies (112 atoms, 24 k-points, bands at 39 k-points, spin-polarised): 13 min on 16 vCPUs (Intel Xeon)"}, {"method": "revPBE", "program": "our DFT code", "qualified_as": {"magnetic order": "undecided", "net spin moment": "in its own antiferromagnetic order"}, "caution": "Some of these results are doubtful; see the notes after them.", "values": {"magnetic order": "antiferromagnetic", "net spin moment": 0.0, "spin moment of V": 0.67}, "vCPU_hours": 49, "longest_run": "Our DFT code, revPBE relaxation (112 atoms, 8 k-points, spin-polarised, 10 steps): 24 min on 16 vCPUs (Intel Xeon)", "notes_on_the_results": {"notes": ["Its relaxation moved far from the starting structure, so its bonding may differ from the real crystal's."]}}, {"method": "RPBE", "program": "our DFT code", "qualified_as": {"magnetic order": "undecided", "net spin moment": "in its own antiferromagnetic order"}, "caution": "Some of these results are doubtful; see the notes after them.", "values": {"magnetic order": "antiferromagnetic", "net spin moment": 0.0, "spin moment of V": 0.67}, "vCPU_hours": 42, "longest_run": "Our DFT code, RPBE relaxation (112 atoms, 24 k-points, spin-polarised, 5 steps): 21 min on 16 vCPUs (Intel Xeon)", "notes_on_the_results": {"notes": ["Its relaxation moved far from the starting structure, so its bonding may differ from the real crystal's."]}}], "GGAs with dispersion forces": [{"method": "PBE+D3", "program": "our DFT code", "qualified_as": {"net spin moment": "in its own antiferromagnetic order"}, "caution": "Some of these results are doubtful; see the notes after them.", "values": {"magnetic order": "antiferromagnetic", "net spin moment": 0.0, "spin moment of V": 0.65}, "vCPU_hours": 50, "longest_run": "Our DFT code, PBE+D3 relaxation (112 atoms, 24 k-points, spin-polarised, 3 steps): 30 min on 16 vCPUs (Intel Xeon)", "notes_on_the_results": {"notes": ["D3's coefficients change steeply with this crystal's size, which may have given it a false cell, energy, modulus or magnetic order."]}}, {"method": "revPBE+D3", "program": "our DFT code", "qualified_as": {"net spin moment": "in its own antiferromagnetic order"}, "caution": "Some of these results are doubtful; see the notes after them.", "values": {"magnetic order": "antiferromagnetic", "net spin moment": 0.0, "spin moment of V": 0.66}, "vCPU_hours": 33, "longest_run": "Our DFT code, revPBE+D3 relaxation (112 atoms, 8 k-points, spin-polarised, 7 steps): 19 min on 16 vCPUs (Intel Xeon)", "notes_on_the_results": {"notes": ["D3's coefficients change steeply with this crystal's size, which may have given it a false cell, energy, modulus or magnetic order."]}}], "meta-GGAs": [{"method": "LAK", "program": "VASP 6.6.1", "qualified_as": {"net spin moment": "in its own antiferromagnetic order"}, "values": {"magnetic order": "antiferromagnetic", "net spin moment": 0.0, "spin moment of V": 0.73}}, {"method": "r²SCAN", "program": "our DFT code", "qualified_as": {"magnetic order": "undecided", "net spin moment": "in its own antiferromagnetic order"}, "values": {"magnetic order": "antiferromagnetic", "net spin moment": 0.0, "spin moment of V": 0.7}, "vCPU_hours": 33, "longest_run": "Our DFT code, r²SCAN single point (112 atoms, 24 k-points, spin-polarised): 19 min on 16 vCPUs (Intel Xeon)"}, {"method": "r²SCAN+D3", "program": "our DFT code", "qualified_as": {"magnetic order": "undecided", "net spin moment": "in its own antiferromagnetic order"}, "values": {"magnetic order": "antiferromagnetic", "net spin moment": 0.0, "spin moment of V": 0.7}, "vCPU_hours": 34, "longest_run": "Our DFT code, r²SCAN+D3 single point with band energies (112 atoms, 24 k-points, bands at 38 k-points, spin-polarised): 18 min on 16 vCPUs (Intel Xeon)"}, {"method": "r²SCAN+D4", "program": "our DFT code", "qualified_as": {"magnetic order": "undecided", "net spin moment": "in its own antiferromagnetic order"}, "values": {"magnetic order": "antiferromagnetic", "net spin moment": 0.0, "spin moment of V": 0.7}, "vCPU_hours": 36, "longest_run": "Our DFT code, r²SCAN+D4 single point with band energies (112 atoms, 24 k-points, bands at 21 k-points, spin-polarised): 16 min on 16 vCPUs (Intel Xeon)"}, {"method": "r²SCAN+rVV10", "program": "our DFT code", "qualified_as": {"magnetic order": "undecided", "net spin moment": "in its own antiferromagnetic order"}, "values": {"magnetic order": "antiferromagnetic", "net spin moment": 0.0, "spin moment of V": 0.7}, "vCPU_hours": 44, "longest_run": "Our DFT code, r²SCAN+rVV10 single point (112 atoms, 36 k-points, spin-polarised): 45 min on 16 vCPUs (Intel Xeon)"}], "functionals with a Hubbard U": [{"method": "PBE+U", "program": "our DFT code", "qualified_as": {"magnetic order": "undecided", "net spin moment": "in its own antiferromagnetic order"}, "values": {"magnetic order": "antiferromagnetic", "net spin moment": 0.0, "spin moment of V": 0.71}, "vCPU_hours": 30, "longest_run": "Our DFT code, PBE+U relaxation (112 atoms, 24 k-points, spin-polarised, 2 steps): 9.3 min on 16 vCPUs (Intel Xeon)"}, {"method": "r²SCAN+U", "program": "our DFT code", "qualified_as": {"magnetic order": "undecided", "net spin moment": "in its own antiferromagnetic order"}, "values": {"magnetic order": "antiferromagnetic", "net spin moment": 0.0, "spin moment of V": 0.72}, "vCPU_hours": 42, "longest_run": "Our DFT code, r²SCAN+U single point with band energies (112 atoms, 24 k-points, bands at 21 k-points, spin-polarised): 26 min on 16 vCPUs (Intel Xeon)"}, {"method": "PBEsol with its own U and V", "program": "our DFT code", "structure_from": "r²SCAN+U", "calculation": "linear response for U and V", "magnetic_order_of_its_ground_state": "antiferromagnetic, undecided", "values": {"spin moment of V": 0.73}, "vCPU_hours": 565, "longest_run": "Our DFT code, PBEsol+U+V self-consistent Hubbard parameters by DFPT with ground states and bands (112 atoms, 2 k-points, 2-point q-mesh, spin-polarised): 9.4 h on 60 vCPUs (AMD EPYC)", "notes_on_the_results": {"notes": ["Moments within atomic spheres, with U and V, with the same U alone and with neither, in turn: V1 0.73, not settled and 0.64; V2 0.71, not settled and 0.64 μB (the second run's SCF converged, but its bands ran short of memory)."]}}], "hybrid functionals": [{"method": "B3LYP", "program": "our DFT code", "qualified_as": {"magnetic order": "undecided", "net spin moment": "in its own antiferromagnetic order"}, "values": {"magnetic order": "antiferromagnetic", "net spin moment": 0.0, "spin moment of V": 0.7}, "vCPU_hours": 185, "longest_run": "Our DFT code, B3LYP single point (112 atoms, 2 k-points, spin-polarised): 2.4 h on 32 vCPUs (Intel Xeon)"}, {"method": "HSE06", "program": "our DFT code", "qualified_as": {"magnetic order": "undecided", "net spin moment": "in its own antiferromagnetic order"}, "values": {"magnetic order": "antiferromagnetic", "net spin moment": 0.0, "spin moment of V": 0.71}, "vCPU_hours": 212, "longest_run": "Our DFT code, HSE06 single point (112 atoms, 2 k-points, spin-polarised): 3.1 h on 32 vCPUs (Intel Xeon)"}, {"method": "HSE06+D3", "program": "our DFT code", "qualified_as": {"magnetic order": "undecided", "net spin moment": "in its own antiferromagnetic order"}, "values": {"magnetic order": "antiferromagnetic", "net spin moment": 0.0, "spin moment of V": 0.7}, "vCPU_hours": 247, "longest_run": "Our DFT code, HSE06+D3 single point (112 atoms, 2 k-points, spin-polarised): 3.2 h on 32 vCPUs (Intel Xeon)"}, {"method": "PBE0", "program": "our DFT code", "qualified_as": {"magnetic order": "undecided", "net spin moment": "in its own antiferromagnetic order"}, "values": {"magnetic order": "antiferromagnetic", "net spin moment": 0.0, "spin moment of V": 0.7}, "vCPU_hours": 188, "longest_run": "Our DFT code, PBE0 single point (112 atoms, 2 k-points, spin-polarised): 1.9 h on 32 vCPUs (AMD EPYC)"}, {"method": "r²SCAN0", "program": "our DFT code", "qualified_as": {"magnetic order": "undecided", "net spin moment": "in its own antiferromagnetic order"}, "values": {"magnetic order": "antiferromagnetic", "net spin moment": 0.0, "spin moment of V": 0.73}, "vCPU_hours": 243, "longest_run": "Our DFT code, r²SCAN0 single point (112 atoms, 2 k-points, spin-polarised): 3.6 h on 32 vCPUs (Intel Xeon)"}, {"method": "r²SCANh", "program": "our DFT code", "qualified_as": {"magnetic order": "undecided", "net spin moment": "in its own antiferromagnetic order"}, "values": {"magnetic order": "antiferromagnetic", "net spin moment": 0.0, "spin moment of V": 0.72}, "vCPU_hours": 269, "longest_run": "Our DFT code, r²SCANh single point (112 atoms, 2 k-points, spin-polarised): 4.8 h on 32 vCPUs (Intel Xeon)"}]}, "without_a_value": [{"methods": ["HSEsol in our DFT code", "AM05 in VASP", "BEEF-vdW in VASP", "vdW-DF2 in VASP", "rev-vdW-DF2 in VASP", "optB86b-vdW in VASP", "optB88-vdW in VASP", "vdW-DF-cx in VASP", "vdW-DF3-opt2 in VASP", "rVV10 in VASP", "PBEsol in VASP", "r²SCAN in VASP", "PBE in VASP", "revTPSS in VASP"], "why": "It gave no result. It was stopped before it finished."}, {"methods": ["r²SCAN in ABINIT"]}, {"methods": ["SCAN in VASP", "MS2 in VASP"], "why": "It gave no result. VASP ran short of memory."}, {"methods": ["r²SCAN-L in VASP"], "why": "Our set-up doesn't run it."}, {"methods": ["OFR2 in VASP"], "why": "Our set-up doesn't run it."}, {"methods": ["linear response for U and V in r²SCAN"], "why": "Our set-up doesn't run it: At this cell's size and symmetry, the linear response could outlast the time that a run is given here."}]}